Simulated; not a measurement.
{"formula": "Mg2CrF6", "space_group": "P4_2/mnm", "property": "dielectric response", "method": {"name": "r²SCAN+U (U = 1 eV on Cr) finite displacements for the vibrations and the Born charges, by forces and Berry phases, and HSE06 perturbation theory for the electronic permittivity, at 0 K, in its magnetic order", "program": "dft", "known_error": "In our tests of this method on magnetic insulators in which HSE06 gave a value, most of them with a U, the electronic permittivity was typically 5% from the measured one (12 crystals, whose mean errors reached 10%), and the static one typically 7% (15, many measured at room temperature, whose mean errors reached 21%)."}, "notes": ["Perturbation theory here doesn't take r²SCAN with spin, so the electronic permittivity is HSE06's, on the same structure.", "The indices and the reflectance, at normal incidence, hold well below the gap and above the vibrations, and the polarisability is by Clausius and Mossotti's relation. A single permittivity is a mean over directions, and the single index and the reflectance follow from the mean electronic permittivity. The principal indices are listed lowest first, and the birefringence is their spread.", "Tensors have x along a and y in the plane of a and b, and a Born tensor is that of the atom at its site's listed position, with a row for each direction of the field. An element's sites are numbered in the structure's order.", "The listed frequencies are harmonic, at Γ and transverse, with each degenerate set given once, and a negative one is imaginary. Stability away from Γ wasn't calculated.", "The remaining notes are on the crystal's structure and ground state.", "In our tests on five chlorides and bromides, the gap in r²SCAN with a U was up to 1.5 eV too narrow. We have tested no fluoride, whose gap may be several eV too narrow.", "r²SCAN+U can choose the wrong magnetic order, or give one to a crystal that really has none."], "caution": "The crystal's structure or ground state is in some doubt; see the notes after the results.", "structure": {"cell": {"a": 4.634, "c": 9.571}, "sites": [["Mg", "4e", 0, 0, 0.332], ["Cr", "2a", 0, 0, 0], ["F", "4f", 0.3058, 0.3058, 0], ["F", "8j", 0.2976, 0.2976, 0.3229]], "relaxed_in": "r²SCAN+U (U = 1 eV on Cr)", "starting_structure": "a guess, made by putting other elements into a known structure and scaling its cell"}, "values": {"static_permittivity": null, "electronic_permittivity": 2.08, "ionic_permittivity": null, "refractive_index": 1.44, "principal_refractive_indices": [1.437, 1.437, 1.452], "birefringence": 0.014, "reflectance_below_the_gap": 0.033, "electronic_polarisability_Å3_per_formula_unit": 6.5, "static_permittivity_tensor": null, "electronic_permittivity_tensor": [[2.07, 0, 0], [0, 2.07, 0], [0, 0, 2.11]], "born_charges_e": [{"site": "Mg", "mean": 2.07, "tensor": [[2.04, 0.06, 0], [0.06, 2.04, 0], [0, 0, 2.13]]}, {"site": "Cr", "mean": 2.18, "tensor": [[2.13, 0.23, 0], [0.23, 2.13, 0], [0, 0, 2.27]]}, {"site": "F1", "mean": -1.06, "tensor": [[-1.12, -0.42, 0], [-0.42, -1.12, 0], [0, 0, -0.93]]}, {"site": "F2", "mean": -1.05, "tensor": [[-0.99, -0.25, -0.1], [-0.25, -0.99, -0.1], [-0.07, -0.07, -1.17]]}], "infrared_active_frequencies_cm-1": [116, 194, 205, 255, 309, 328, 343, 371, 381, 416, 474, 498], "permittivity_that_each_adds": null, "other_optical_frequencies_cm-1": [-54, 76, 129, 166, 176, 183, 213, 219, 242, 251, 264, 281, 287, 344, 349, 377, 398, 404, 420, 449, 465, 497, 500, 513, 553], "highest_polar_longitudinal_frequency_cm-1": 609}, "ground_state": {"method": "r²SCAN+U", "program": "dft", "energy_above_hull_meV_per_atom": 33, "magnetic_order": "ferromagnetic", "kind_of_order_is_decided_in_this_method": false}, "notes_on_the_results": {"notes": ["The static permittivity is too unsure to count as a result. A vibration at Γ is imaginary, at 54i cm⁻¹, so in r²SCAN+U the crystal would distort, unless zero-point motion or heat holds it. The ions' response holds only at a minimum. Moving the atoms along the vibration at 54i cm⁻¹ would lower the space group to P2_1/c or C2/m, or further, depending on how its components are combined. As calculated, the static permittivity would be 5.50 in the plane of a and b and 5.12 along c, with a mean of 5.38.", "The lowest optical vibration's kinetic energy is 87% F and 13% Mg, and the highest one's 57% Mg and 43% F.", "By site, the lowest vibration's kinetic energy is 84% F2 and 13% Mg.", "The structure's symmetry forbids piezoelectricity.", "For comparison, the crystal was relaxed again and calculated wholly in PBEsol, with a U of 2.8 eV on Cr. Its volume there is 0.9% larger. Its gap on the k-mesh is then 1.97 eV. That gives a mean electronic permittivity of 2.26 and no firm static one, with the lowest vibration at 123i cm⁻¹. That relaxation, and any run in PBEsol with phonons or Berry phases, count in this record's times, but not in its values.", "The remaining notes are on the crystal's structure and ground state.", "The lowest calculated mixture of competing phases rests on the fitted energy of Cr, with which that metal's compounds are usually off by 0.1 eV for each of its atoms, and seldom by over 0.3. Alloys and other metal-rich compounds of Cr are left out in r²SCAN+U, and one of them might lower the mixture.", "The magnetic order is undecided, since the lowest states are too close to rank with confidence.", "The gap depends on the order: in r²SCAN+U and on the same k-points, another state, with opposed spins and no net moment, has a gap that is 0.13 eV wider."]}, "run_times": {"this_property": ["r²SCAN+U finite-difference Γ-point phonons with their ground state (18 atoms, 64 k-points, spin-polarised): 68 s on 16 vCPUs (AMD EPYC).", "r²SCAN+U single point with Berry-phase polarisation (18 atoms, 147 k-points, spin-polarised): 10 s on 4 vCPUs (AMD EPYC).", "r²SCAN+U single point with Berry-phase polarisation, 12 runs (18 atoms, 147 k-points, spin-polarised): 10 to 26 s each on 16 vCPUs (AMD EPYC), summing to 3.1 min.", "HSE06 single point (18 atoms, 32 k-points, spin-polarised): 64 s on 16 vCPUs (AMD EPYC).", "HSE06 DFPT permittivity and Born charges with their ground state (18 atoms, 32 k-points, spin-polarised): 2.3 min on 32 vCPUs (AMD EPYC).", "PBEsol+U single point, 5 runs (18 atoms, spin-polarised): from 8 s (32 k-points, light settings) to 19 s (192 k-points) on 4 vCPUs (AMD EPYC), summing to 59 s.", "PBEsol+U search for the lowest filling of the orbitals, 2 runs (18 atoms, 16 k-points, spin-polarised, light settings): 5 to 21 s each on 4 vCPUs (AMD EPYC).", "PBEsol+U relaxation (18 atoms, 75 k-points, spin-polarised, 6 steps): 19 s on 4 vCPUs (AMD EPYC).", "PBEsol+U single point with band energies (18 atoms, 192 k-points, bands at 58 k-points, spin-polarised): 12 s on 16 vCPUs (AMD EPYC).", "PBEsol+U single point with band energies (18 atoms, 192 k-points, bands at 17 k-points, spin-polarised): 22 s on 4 vCPUs (AMD EPYC).", "PBEsol+U DFPT Γ-point phonons, permittivity and Born charges with their ground state (18 atoms, 64 k-points, further k-points of its own for the field's response, spin-polarised): 52 s on 16 vCPUs (AMD EPYC).", "Together these used 3.1 vCPU-hours."]}}